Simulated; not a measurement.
{"formula": "Hf5TaSi4", "space_group": "P4/m", "property": "relaxed structure and formation energy", "method": {"name": "r²SCAN", "program": "dft", "known_error": "On alloys and other crystals with few anions or none in our tests, it missed measured formation enthalpies by 0.05 eV per atom and volumes by 1.5% on average. Its competing phases and elements may have used any of our builds. Put on one zero, their energies agreed within 0.13 meV per atom in nine of ten, but about one magnetic run in fifty ended in another state."}, "notes": ["A learned potential took the relaxation's first steps, and DFT finished it. No distortion of lower symmetry was looked for, except any that an order of spins or orbitals brings, so the crystal may be unstable against one.", "The values with spin–orbit coupling rest on a further run, with no atom moved. All the others leave it out.", "The hull is built from a list of measured and predicted phases of these elements, in the same method. Most of those were relaxed by a learned potential and then loosely by DFT, which in a few left the potential's cell as it was.", "In our tests the cohesive energies of 22 transition metals missed by 0.4 eV per atom on average, and a compound carries its elements' errors in proportion.", "The states at the Fermi level are averaged over about 0.1 eV.", "A label such as Hf1 counts that element's sites, in the structure's order.", "The formation energy is relative to hcp Hf, bcc Ta and diamond Si.", "Our list of phases has no other structure of this formula, so none was compared."], "values": {"formation_energy_eV_per_atom": -0.836, "energy_above_hull_meV_per_atom": 5, "cohesive_energy_eV_per_atom": 6.68, "band_gap_eV": 0.0, "states_at_fermi_level_per_eV_per_atom": 0.52, "unenhanced_sommerfeld_coefficient_mJ_per_K2_per_mol_of_atoms": 1.22, "density_g_per_cm3": 11.25, "volume_Å3_per_atom": 17.51, "magnetic_order": "none", "formation_energy_with_spin_orbit_eV_per_atom": -0.84, "band_gap_with_spin_orbit_eV": 0.0, "states_at_fermi_level_with_spin_orbit_per_eV_per_atom": 0.52, "dimensions_of_bonding": 3, "is_polar": false, "nearest_neighbours_Å": {"Si–Si": 2.43, "Hf–Si": 2.69, "Ta–Si": 2.72}, "neighbours": {"Hf1": "4 Si at 2.74 Å and 10 Hf (8 at 3.17 and 2 at 3.68 Å)", "Hf2": "6 Si (2 at 2.69, 2 at 2.76 and 2 at 2.81 Å), 2 Ta at 3.11 Å and 9 Hf at 3.17 to 3.68 Å", "Ta": "4 Si at 2.72 Å, 8 Hf at 3.11 Å and 2 Ta at 3.68 Å", "Si": "1 Si at 2.43 Å, 7 Hf at 2.69 to 2.81 Å and 1 Ta at 2.72 Å"}, "lowest_mixture_of_other_formulas": [{"formula": "Hf3Si2", "space_group": "P4/mbm", "share_of_atoms": 0.5, "formation_energy_eV_per_atom": -0.843, "structure_is_from": "the Materials Project"}, {"formula": "Hf2TaSi2", "space_group": "P4/mbm", "share_of_atoms": 0.5, "formation_energy_eV_per_atom": -0.84, "structure_is_from": "Alexandria"}], "energy_above_that_mixture_meV_per_atom": 5}, "structure": {"cell": {"a": 6.898, "c": 3.679}, "sites": [["Hf", "1a", 0, 0, 0], ["Hf", "4k", 0.1784, 0.3299, 0.5], ["Ta", "1c", 0.5, 0.5, 0], ["Si", "4j", 0.1255, 0.6236, 0]], "relaxed_in": "r²SCAN", "before_relaxation": {"source": "a guess, made by putting other elements into another crystal's structure, and relaxing or resizing it with learned potentials", "space_group": "P4/m", "cell": {"a": 6.868, "c": 3.697}, "sites": [["Hf", "1a", 0, 0, 0], ["Hf", "4k", 0.1802, 0.3293, 0.5], ["Ta", "1c", 0.5, 0.5, 0], ["Si", "4j", 0.1258, 0.623, 0]]}}, "notes_on_the_results": {"notes": ["The relaxed crystal is itself among the listed phases, one built by analogy with a form of ScHf₅Si₄.", "No lower state came from starting with parallel spins."]}, "run_times": {"relaxation_and_ground_state": ["The learned potential PET-MAD, first guess at the structure, which DFT may not use (10 atoms): 14 s on 4 vCPUs (AMD EPYC).", "r²SCAN single point, 5 runs (10 atoms): from 11 s (180 k-points, light settings) to 29 s (500 k-points) on 4 vCPUs (AMD EPYC), summing to 89 s.", "r²SCAN relaxation (10 atoms, 216 k-points, 5 steps): 10 s on 16 vCPUs (AMD EPYC).", "r²SCAN single point with band energies (10 atoms, 252 k-points, bands at 189 k-points): 10 s on 16 vCPUs (AMD EPYC).", "r²SCAN single point with density of states (10 atoms, 108 k-points, 864-point k-mesh for the density of states): 10 s on 16 vCPUs (AMD EPYC).", "r²SCAN+SOC single point with density of states (10 atoms, 108 k-points, 864-point k-mesh for the density of states): 28 s on 16 vCPUs (AMD EPYC).", "Together these used 22 vCPU-minutes."]}}